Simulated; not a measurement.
{"formula": "Ba8Sb3AsBr4", "space_group": "R-3m", "property": "relaxed structure and formation energy", "method": {"name": "r²SCAN+rVV10", "program": "dft"}, "notes": ["A learned potential took the relaxation's first steps, and DFT finished it. No distortion of lower symmetry was looked for, except any that an order of spins or orbitals brings, so the crystal may be unstable against one.", "The values with spin–orbit coupling rest on a further run, with no atom moved. All the others leave it out.", "The hull is built from a list of measured and predicted phases of these elements, in the same method. Most of those were relaxed by a learned potential and then loosely by DFT, which in a few left the potential's cell as it was.", "A label such as Ba1 counts that element's sites, in the structure's order.", "The formation energy is relative to bcc Ba, rhombohedral Sb, grey As and solid Br₂.", "Our list of phases has no other structure of this formula, so none was compared.", "Without spin–orbit coupling, a narrow gap in r²SCAN+rVV10 of a compound of Sb, Te, Hg or Tl can be too wide as well as too narrow.", "With spin–orbit coupling a gap in r²SCAN+rVV10 is usually too narrow, so it needn't be nearer the real one than the gap without."], "caution": "Some of these results are doubtful; see the notes after them.", "structure": {"cell": {"a": 9.883, "c": 23.121}, "sites": [["Ba", "6c", 0, 0, 0.2451], ["Ba", "18h", 0.1621, 0.8379, 0.5767], ["Sb", "9d", 0.5, 0, 0.5], ["As", "3b", 0, 0, 0.5], ["Br", "3a", 0, 0, 0], ["Br", "9e", 0.5, 0, 0]], "relaxed_in": "r²SCAN+rVV10", "before_relaxation": {"source": "a calculated one from the Alexandria database", "space_group": "R-3m", "cell": {"a": 9.942, "c": 24.015}, "sites": [["Ba", "6c", 0, 0, 0.2437], ["Ba", "18h", 0.1615, 0.8385, 0.5749], ["Sb", "9d", 0.5, 0, 0.5], ["As", "3b", 0, 0, 0.5], ["Br", "3a", 0, 0, 0], ["Br", "9e", 0.5, 0, 0]]}}, "values": {"formation_energy_eV_per_atom": -1.812, "energy_above_hull_meV_per_atom": 28, "cohesive_energy_eV_per_atom": 4.01, "band_gap_eV": 1.09, "density_g_per_cm3": 4.73, "volume_Å3_per_atom": 40.75, "magnetic_order": "none", "formation_energy_with_spin_orbit_eV_per_atom": -1.812, "band_gap_with_spin_orbit_eV": 0.95, "dimensions_of_bonding": 3, "is_polar": false, "nearest_neighbours_Å": {"Ba–As": 3.29, "Ba–Sb": 3.38, "Ba–Br": 3.5}, "neighbours": {"Ba1": "3 Sb at 3.38 Å and 3 Br at 3.51 Å", "Ba2": "1 As at 3.29 Å, 2 Sb at 3.39 Å and 3 Br (2 at 3.50 and 1 at 3.59 Å) [BaAsBr₃, with angles of 88, 90 and 177°]", "Sb": "6 Ba (2 at 3.38 and 4 at 3.39 Å) [octahedron, angles 83 to 97°]", "As": "6 Ba at 3.29 Å [AsBa₆ octahedron, angles 86 to 94°]", "Br1": "6 Ba at 3.59 Å [BrBa₆ octahedron]", "Br2": "6 Ba (4 at 3.50 and 2 at 3.51 Å) [BrBa₆ octahedron, angles 87 to 93°]"}, "lowest_mixture_of_other_formulas": [{"formula": "Ba5Sb3Br", "space_group": "P6_3/mcm", "share_of_atoms": 0.562, "formation_energy_eV_per_atom": -1.577, "structure_is_by_analogy": true}, {"formula": "Ba2AsBr", "space_group": "R-3m", "share_of_atoms": 0.25, "formation_energy_eV_per_atom": -1.892, "structure_is_from": "OQMD"}, {"formula": "BaBr2", "space_group": "Pnma", "share_of_atoms": 0.188, "formation_energy_eV_per_atom": -2.556, "structure_is_from": "the Materials Project"}], "energy_above_that_mixture_meV_per_atom": 28}, "notes_on_the_results": {"notes": ["Through its 3 Br, Ba1 shares edges with 3 Ba, and corners with 9 Ba (Ba–Br–Ba 90 to 180°). Through its 1 As and 3 Br, Ba2 shares edges with 5 Ba, and corners with 10 Ba (Ba–As/Br–Ba 86 to 180°). That count leaves out Sb.", "No moments survive from a start with parallel spins.", "Whether the band gap is direct is left open, since the calculated cell is nearly 4 copies of a smaller one, whose bands it folds together."], "on_the_method": {"known_error": "On compounds with a large volume per atom in our tests, it missed measured formation enthalpies by 0.06 eV per atom and volumes by 1.7% on average. Its competing phases and elements may have used any of our builds. Put on one zero, their energies agreed within 0.13 meV per atom in nine of ten, but about one magnetic run in fifty ended in another state."}}, "run_times": {"relaxation_and_ground_state": ["The learned potential PET-MAD, first guess at the structure, which DFT may not use (16 atoms): 11 s on 4 vCPUs (AMD EPYC).", "r²SCAN+rVV10 single point, 2 runs (16 atoms): 17 s (2×2×2 k-mesh) and 38 s (16 k-points, spin-polarised) on 4 vCPUs (Intel Xeon).", "r²SCAN+rVV10 relaxation, 2 runs (16 atoms): 13 s (4×4×4 k-mesh, 2 steps) and 20 s (16 k-points, 6 steps) on 16 vCPUs (Intel Xeon).", "r²SCAN+rVV10 single point with band energies (16 atoms, 16 k-points, bands at 27 k-points): 11 s on 16 vCPUs (Intel Xeon).", "r²SCAN+rVV10 single point with band energies (16 atoms, 16 k-points, bands at 4 k-points): 25 s on 4 vCPUs (Intel Xeon).", "r²SCAN+rVV10+SOC single point with band energies, 2 runs (16 atoms, 2×2×2 k-mesh): 16 s (bands at 8 k-points) and 38 s (with a search for the band edges over many further k-points) on 16 vCPUs (Intel Xeon).", "Together these used 32 vCPU-minutes."]}}